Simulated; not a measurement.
{"fragment": "B2", "formula": "B2", "face": "IrSi(011)", "about": "Part of a survey of atoms and small clusters of C, B, Si and P, some with N or O, which a precursor or co-reactant might leave in the thermal atomic layer deposition of IrSi on itself. The slab was cut from the crystal at rev-vdW-DF2's lattice (a = 5.556, b = 3.295, c = 6.265 Å), and is 7.4 Å thick, with its lowest 50% of atoms held and Si outermost. In rev-vdW-DF2 it had the lowest surface energy, by only 1 to 3%, of 38 endings of 9 low-index faces that aren't polar, each in its smallest cell, at chemical potentials midway between those of the film's equilibria with its two neighbouring solids. In rev-vdW-DF2's tests of this slab with Cl, CO and an adatom, a finer k-mesh than the energies' moved an energy of adsorption by up to 0.03 eV (1.6%), and more held layers by 0.07 eV (4.1%), where the percentages are of those energies' mean size.", "method": "Plane-wave PAW DFT. rev-vdW-DF2 made the structures and vibrations, from starts that learned potentials proposed, and r²SCAN+rVV10, optB88-vdW and RPBE are single points on those structures. optB88-vdW is close kin to rev-vdW-DF2, so their agreement shows little, and RPBE has no dispersion, so it binds large fragments too weakly. A star marks what is adsorbed. Each fragment is alone in its cell on a clean face, where a film that grows is crowded and rough. Energies are electronic, with no zero-point energy unless they say so. The slab is Ir48Si48, with its lowest 48 atoms held, in a cell of 1.57 nm² by 22.5 Å, with a dipole correction. Its k-mesh is 2×2 shifted for structures and 2×2 shifted for energies, which are extrapolated from a Gaussian smearing of 0.2 eV. Each energy had a search for lower electronic states. rev-vdW-DF2's also tested for a magnet, and the other methods have spin only where it found one. Free molecules and solids were relaxed in rev-vdW-DF2 too, in cells and meshes of their own, and each method has one cutoff for them and the slab. Atoms count as bonded within 1.22 times the sum of their covalent radii plus 0.1 Å, and hollows of different stacking aren't told apart. Wavenumbers are with the slab held still, so by the reduced mass the stretch of a bond to one of its atoms is too low, by up to about half where that atom is much the lighter.", "search": "The learned potential PET-MAD relaxed 40 starts, which were made by docking it at random sites. It then tried 16 changes to the lowest. Another learned potential relaxed 48 more starts. DFT relaxed 5 of the proposed structures.", "known_errors": ["Against 9 binding energies of H, O and small molecules on Ru, Rh and Ir, derived from measurements, the mean absolute error was 0.33 eV (29% of the mean size) in rev-vdW-DF2, 0.49 (43%) in r²SCAN+rVV10, 0.33 (29%) in optB88-vdW and 0.29 (25%) in RPBE. In rev-vdW-DF2, all of them were too strong. RPBE's error is mostly that of NH₃ and two alkanes, which it binds too weakly or not at all. In rev-vdW-DF2, 7 differences between them of over 0.2 eV (0.61 on average) were 25% off, and 100% had the right sign. So rev-vdW-DF2 missed our pass mark (0.2 eV and 25%, with differences under 50% off and 85% right in sign). Trends between faces are barely tested. No measured case had a halogen, a precursor or a large ligand, or was on Mo or a compound.", "No measured case had B, Si, P, a bare cluster or a C–C scission, and the error in an energy of formation grows with each atom.", "A random 75 early fragments were searched again, about three times as hard and from another seed. In rev-vdW-DF2 that found a state over 0.1 eV lower (3% of a mean formation energy) in 6 of them, by at most 0.8 eV. The larger ones among them had had about 50 to 65 starts on PET-MAD, where later ones have 112."], "formation_energy_eV": {"reaction": "2 BH3(g) → B2* + 3 H2(g)", "rev-vdW-DF2": -1.22, "r²SCAN+rVV10": -1.23, "optB88-vdW": -0.92, "RPBE": -0.85, "range": "0.38 eV, 36% of their mean size (0.31 eV without RPBE)", "signs": "agree"}, "formation_energy_per_atom_eV": {"rev-vdW-DF2": -0.61, "r²SCAN+rVV10": -0.62, "optB88-vdW": -0.46, "RPBE": -0.42}, "in_rev-vdW-DF2": {"bonded": "B to 2 Ir and 2 Si (×2)", "bonds_to_the_slab_Å": {"B1–Ir(s)": [2.04, 2.14], "B1–Si(s)": [2.22, 2.48], "B2–Ir(s)": [2.07, 2.09], "B2–Si(s)": [2.32, 2.42]}, "own_bonds_Å": {"B1–B2": 1.68}, "bader_charge_e": 0.05, "bader_charges_e": {"B1": -0.04, "B2": 0.1}, "work_function_eV": {"clean": 4.95, "with_it": 4.89}, "d_band_centre_of_the_bonded_atoms_when_clean_eV": -2.11, "largest_move_of_a_slab_atom_Å": 0.34, "wavenumbers_cm-1": "306 401 446 466 590 884", "poses_and_their_eV_above_it_on_the_structures_mesh": [["B to 2 Ir and 2 Si (×2)", 0.0], ["B to 2 Ir; B to 2 Ir and 1 Si", 0.6]], "structure_Å": "B1 0.00 0.00 0.66; B2 -1.03 -1.32 0.61; Si(s) -0.57 -0.63 -1.67; Ir(s) 1.45 0.53 -0.66; Ir(s) -1.12 1.50 -0.36; Si(s) 1.19 -1.79 0.10; Ir(s) -2.79 -1.02 -0.49; Ir(s) -0.86 -2.99 -0.61"}, "run_times": ["a search for a fragment's poses with the learned potential PET-MAD (98 atoms): 253 s on 16 vCPUs (Intel Xeon).", "relaxations with a learned potential, and not DFT (98 atoms): 3 s on one shared H100.", "rev-vdW-DF2 relaxation of a slab, 6 runs (96 to 98 atoms): 55 to 384 s each on 16 vCPUs (AMD EPYC, Intel Xeon).", "rev-vdW-DF2 single point on a slab, with a search for lower electronic states, 3 runs (96 to 98 atoms): 24 to 265 s each on 16 vCPUs (AMD EPYC).", "r²SCAN+rVV10 single point on a slab, with a search for lower electronic states, 2 runs (96 to 98 atoms): 126 to 182 s each on 16 vCPUs (AMD EPYC, Intel Xeon).", "optB88-vdW single point on a slab, with a search for lower electronic states, 2 runs (96 to 98 atoms): 24 to 130 s each on 16 vCPUs (AMD EPYC, Intel Xeon).", "RPBE single point on a slab, with a search for lower electronic states, 2 runs (96 to 98 atoms): 22 to 55 s each on 16 vCPUs (AMD EPYC, Intel Xeon).", "rev-vdW-DF2 force constants of an adsorbate by finite differences in the DFT code (98 atoms): 239 s on 16 vCPUs (AMD EPYC)."]}